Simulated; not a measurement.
{"formula": "TmAl3(BO3)4", "space_group": "R32", "property": "relaxed structure and formation energy", "method": {"name": "r²SCAN", "program": "our DFT code", "known_error": "On compounds of trivalent lanthanides with 4f in the core in our tests, it missed measured volumes by 1.5% and five formation enthalpies by 0.1 eV per atom on average. Its competing phases and elements may have used any of our builds. Put on one zero, their energies agreed within 0.13 meV per atom in nine of ten, but about one magnetic run in fifty ended in another state."}, "notes": ["A learned potential took the relaxation's first steps, and DFT finished it. No distortion of lower symmetry was looked for, except any that an order of spins or orbitals brings, so the crystal may be unstable against one.", "The hull is built from a list of measured and predicted phases of these elements, in the same method. Most of those were relaxed by a learned potential and then loosely by DFT, which in a few left the potential's cell as it was.", "A label such as B1 counts that element's sites, in the structure's order.", "Our list of phases has no other structure of this formula, so none was compared.", "Tm is calculated as trivalent, with its 4f electrons held in the core, so their moment and levels are left out. Its PAW file is pslibrary's, regenerated with an added f projector that was set by agreement with VASP.", "Holding 4f in the core leaves false steps in formation energy from one lanthanide to the next. In our tests against measurement, and relative to La₂O₃, the sesquioxides in plain r²SCAN are bound too weakly by 0.4 eV for each Pr, 0.25 for Nd and 0.1 for Sm, and too strongly by up to 0.1 for Tb to Er and 0.2 for Tm. Gd's and Lu's, with 4f in the valence, are 0.15 and 0.2 too weak on that scale. The steps are smaller in alloys. The energy above the hull mostly cancels these steps. A frozen 4f shell overstates the lanthanides' contraction. In our r²SCAN tests against measured cells, insulators' volumes were typically 2% too large with Pr or Nd and 1 to 2% too small with Dy to Tm, against 0.5% too large with Y, La or Lu. Tm's empty 4f level may really lie below the conduction band, and narrow the gap.", "The gap in r²SCAN is usually too narrow, unless a real 4f level lies inside it."], "structure": {"cell": {"a": 9.261, "c": 7.19}, "sites": [["Tm", "3a", 0, 0, 0], ["Al", "9d", 0.4445, 0, 0], ["B", "3b", 0, 0, 0.5], ["B", "9e", 0.5562, 0, 0.5], ["O", "9e", 0.1488, 0, 0.5], ["O", "9e", 0.408, 0, 0.5], ["O", "18f", 0.0327, 0.8173, 0.186]], "relaxed_in": "r²SCAN", "before_relaxation": {"source": "a measured one from the Crystallography Open Database", "space_group": "R32", "cell": {"a": 9.274, "c": 7.218}, "sites": [["Tm", "3a", 0, 0, 0], ["Al", "9d", 0.4447, 0, 0], ["B", "3b", 0, 0, 0.5], ["B", "9e", 0.556, 0, 0.5], ["O", "9e", 0.149, 0, 0.5], ["O", "9e", 0.4083, 0, 0.5], ["O", "18f", 0.0334, 0.8171, 0.1866]]}}, "values": {"formation_energy_eV_per_atom": -3.091, "energy_above_hull_meV_per_atom": 0, "band_gap_eV": 6.41, "gap_is_direct": false, "least_direct_gap_eV": 6.48, "density_g_per_cm3": 4.53, "volume_Å3_per_atom": 8.9, "magnetic_order_without_4f_moments": "none", "dimensions_of_bonding": 3, "is_polar": false, "nearest_neighbours_Å": {"B–O": 1.37, "Al–O": 1.86, "Tm–O": 2.29}, "neighbours": {"Tm": "6 O at 2.29 Å [distorted TmO₆ trigonal prism; 6 more O at 3.05 Å]", "Al": "6 O (2 at 1.86, 2 at 1.91 and 2 at 1.92 Å) [AlO₆ octahedron, angles 78 to 99°]", "B1 and B2": "3 O at 1.37 to 1.38 Å", "O1 and O2": "1 B at 1.37 to 1.38 Å and 2 Al at 1.91 to 1.92 Å", "O3": "1 B at 1.37 Å, 1 Al at 1.86 Å (B–O–Al 133°) and 1 Tm at 2.29 Å"}, "shortest_distances_of_other_pairs_Å": {"Al–Al": 2.99, "Tm–Al": 3.63}, "lowest_mixture_of_other_formulas": [{"formula": "Al8O5(BO4)(BO3)3", "space_group": "C2/m", "share_of_atoms": 0.562, "formation_energy_eV_per_atom": -3.087}, {"formula": "TmB3O6", "space_group": "Pnma", "share_of_atoms": 0.375, "formation_energy_eV_per_atom": -3.014, "structure_is_from": "the Materials Project"}, {"formula": "TmBO3", "space_group": "C2/c", "share_of_atoms": 0.062, "formation_energy_eV_per_atom": -3.434, "structure_is_by_analogy": true}], "energy_above_that_mixture_meV_per_atom": -10}, "measured": ["Measured at an unlisted temperature: a = 9.274 Å and c = 7.218 Å (Jia et al., Inorganic Chemistry, 2006; COD 4332889). The relaxed volume is 0.7% smaller. In the measured cell, the relaxed fractional coordinates put every atom within 0.01 Å of its measured place.", "Measured: volume 8.96 Å³/atom (293 K, diffraction)."], "notes_on_the_results": {"notes": ["Through its 6 O, Tm shares corners with 6 Al and 6 B. Through its 6 O, Al shares edges with 2 Al, and corners with 2 Tm and 6 B. Through its 3 O, B1 shares corners with 6 Al. Through its 3 O, B2 shares corners with 2 Tm and 4 Al.", "The formation energy is relative to hcp Tm (taken without spin, though weak 5d moments would lower that metal by about 25 meV per atom in r²SCAN with 4f frozen), fcc Al, α-rhombohedral B and O₂ molecules.", "The relaxed crystal is itself among the listed phases, one from the Materials Project, and the Materials Project or the COD lists a sample in its space group.", "No moments survive from a start with parallel spins.", "The band gap is indirect, from the zone-boundary point k = (0.5, 0.5, 0) to a point near k = (0, 0.03, 0.57). The least direct gap lies at a point near k = (0.19, 0.05, 0.57). Here k is in the reciprocal axes of the conventional cell."]}, "run_times": {"relaxation_and_ground_state": ["Our DFT code, r²SCAN single point, 2 runs (20 atoms): 11 s (208 k-points) and 12 s (4×4×4 k-mesh, spin-polarised) on 4 vCPUs (AMD EPYC).", "Our DFT code, r²SCAN relaxation (20 atoms, 4×4×4 k-mesh, 5 steps): 14 s on 4 vCPUs (AMD EPYC).", "Our DFT code, r²SCAN single point with band energies (20 atoms, 4×4×4 k-mesh, bands at 63 k-points): 10 s on 16 vCPUs (AMD EPYC).", "Our DFT code, r²SCAN single point with band energies, 2 runs (20 atoms, 4×4×4 k-mesh): 8 s (bands at 31 k-points) and 14 s (bands at 45 k-points) on 4 vCPUs (AMD EPYC).", "Together these used 6.6 vCPU-minutes."]}}